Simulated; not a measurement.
{"formula": "ZrW2O8", "space_group": "P2_13", "property": "second-order optical susceptibility", "method": {"name": "r²SCAN perturbation theory to third order, for the electrons at low frequency with the ions held", "program": "The DFT code, with our own scripts for the figures over directions", "known_error": "In our tests on 17 crystals with gaps over 1.5 eV in r²SCAN, a main entry was typically 15% from the one measured with infrared light and at worst 3 times it, in NaNO₂, and small entries were far rougher."}, "notes": ["The response has local fields but no excitons, and keeps r²SCAN's own gap, which is about 4.2 eV on its k-mesh, though a mesh can miss the band edges.", "d is half of χ⁽²⁾, in Voigt's notation with x, y and z along a, b and c. Symmetry, and Kleinman's at low frequency, gives the entries that aren't listed, and all change sign in the inverted crystal.", "A powder's d is Kurtz and Perry's root mean square over orientations, which ignores phase matching. The largest d is a size, without its sign.", "Miller's ratio is the powder's d over the cube of the mean linear susceptibility.", "A direction in square brackets is a lattice vector's.", "The values leave out spin–orbit coupling.", "The remaining notes are on the crystal's structure and ground state.", "In a wide-gap oxide of Ti, V, Nb, Ta, Mo or W, the gap in r²SCAN is typically 0 to 15% below the measured edge of absorption, by our tests."], "caution": "The crystal's structure or ground state is in some doubt; see the notes after the results.", "structure": {"cell": {"a": 9.21}, "sites": [["Zr", "4a", 0.2516, 0.2516, 0.2516], ["W", "4a", 0.5914, 0.5914, 0.5914], ["W", "4a", 0.8497, 0.8497, 0.8497], ["O", "4a", 0.484, 0.484, 0.484], ["O", "4a", 0.7409, 0.7409, 0.7409], ["O", "12b", 0.036, 0.8064, 0.8166], ["O", "12b", 0.0442, 0.3036, 0.188]], "relaxed_in": "r²SCAN", "starting_structure": "a measured one from the Crystallography Open Database"}, "values": {"powder_d_pm_per_V": 0.14, "largest_d_with_pump_and_harmonic_polarised_alike_pm_per_V": 0.2, "light_polarised_for_that_d": "along [111]", "d_pm_per_V": {"d14": -0.17}, "refractive_index": 1.84, "miller_ratio_pm_per_V": 0.011}, "ground_state": {"method": "r²SCAN", "program": "dft", "energy_above_hull_meV_per_atom": 47, "magnetic_order": "none"}, "notes_on_the_results": {"notes": ["The remaining notes are on the crystal's structure and ground state.", "Another structure of this formula, one built by analogy with a form of ZrMo₂O₈, in space group C2/m, lies 5 meV per atom below the crystal."]}, "run_times": {"this_property": ["r²SCAN DFPT Raman tensors and χ⁽²⁾ with their ground state (44 atoms, 2×2×2 k-mesh, 2×2×2 k-mesh for the density and further k-points of its own for the field's response): 2.2 min on 16 vCPUs (AMD EPYC)."]}}